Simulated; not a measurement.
{"title": "Diffusion of Pt through OsAl, by Os vacancies", "series": ["Guests in OsAl, on the Os site", "Pt in intermetallic compounds, on a host atom's site"], "method": "Plane-wave PAW DFT in our DFT code, in a neutral periodic cell of the ideal crystal, of fixed size, at 0 K, with no zero-point energy or spin–orbit coupling. The learned potential PET-MAD-S 1.6 proposed starting structures, and gives none of the values. r²SCAN relaxed them with quicker settings: a 2×2×2 k-mesh, a smearing of 0.2 eV, coarser grids, larger cores for a host's late metals, and plane waves that fade out around 390 eV. r²SCAN's energies are single points at those structures, on a 5×5×5 mesh (interpolated from a coarser one) with that cutoff at 570 eV and a search for lower electronic and magnetic states, and are extrapolated from a smearing of 0.1 eV to none. PBEsol, RPBE and optB86b-vdW gave single points on the coarse mesh, with spin only where r²SCAN has moments and with those structures stretched to each one's own lattice, and take r²SCAN's correction for the mesh.", "search": "The potential found 5 forms and tried 33 paths between them. r²SCAN then made 6 relaxations, screened the saddles that could matter by single points, and made 2 climbing-image elastic bands, from bent starts. No saddle's vibrations were calculated. The search allows one vacancy, within 5.4 Å of the guest, and at most one host atom on a wrong site, so it leaves out clusters of vacancies. This is diffusion through the perfect lattice, while in a real film grain boundaries are often much faster.", "definitions": "The migration barrier is the highest saddle of the lowest path found on which the guest can travel without end, over the defect's lowest form. The pair has to travel as a whole, so the vacancy must also get round the guest, or leave it and come back. A binding energy is positive where the two attract. The activation energies are the highest saddle over the lone guest on its site, with and without the cost of making the vacancy, and hold at low temperature while few guests are paired. But where a vacancy costs less than the binding energy, most guests on these sites are paired in equilibrium, so the one with equilibrium vacancies counts from the pair, and equals the migration barrier. Clusters aren't allowed for. A guest that prefers another sort of site has to pay that difference too. A removed host atom goes to a reservoir at either of two limits. Each is where the host meets that pure element (hexagonal close-packed Os; face-centred cubic Al) or, if that comes first, where the other element's vacancies cost nothing. Each method has its own limits, which are named as in r²SCAN. These are outer bounds, which ignore antisites, the host's other compounds and any that the guest would form. A relaxation volume is by how much the defect would swell a free crystal, and directions are on the conventional cell's three axes.", "known_errors": "Against measurements, the main method's activation energies with equilibrium vacancies, taken at a pure element's chemical potential or midway between the two and not at these records' narrower limits, were 51% off on average (2.25 eV, and at worst 101% too high, for Mo in MoSi₂) for 10 cases in TiC, ZrC, NbC, NiAl, MoSi₂, TiSi₂, CoSi₂ and TiN, and 9 were too high. That misses our mark for the values. The other functionals erred alike. The cell's size and the search's limits explain a part. The rest, which wasn't tested, is probably that real samples are off stoichiometry, and diffuse by clusters of defects or along boundaries. So diffusion in a real film may be many decades faster. The barrier wasn't checked apart from the other terms. In tests, a final mesh 1.6 times as dense moved 9 barriers by 0.01 eV on average (0.4% of their size, and 0.03 eV at most), and 21 vacancies' formation energies by 0.03 eV on average (1.4% of their size, and 0.13 eV at most). Cells of twice the size moved 14 barriers by 0.09 eV on average (3.0% of their size, and 0.39 eV at most), and 12 vacancies' formation energies by 0.07 eV on average (2.3% of their size, and 0.29 eV at most). VASP in our DFT code's place moved 7 barriers by 0.01 eV on average (0.3% of their size, and 0.02 eV at most), and 4 vacancies' formation energies by 0.01 eV on average (0.3% of their size, and 0.02 eV at most). The search can miss a lower path or form. Of 53 routes that a test searched again, twice as hard and with other potentials, 4 ended with a saddle or a resting form over 0.1 eV lower, and 2 with one that much higher, by up to 23% of the barrier. Binding energies are less sure in proportion. The denser mesh moved 7 of them by 0.03 eV on average (9% of their size, and 0.06 eV at most), and the larger cells moved 10 by 0.04 eV (10%, and 0.14 eV at most).", "doubts": ["Some of these results are doubtful; see the notes after them."], "host": {"name": "OsAl", "structure": "CsCl type", "space_group": "Pm-3m (221)", "r²SCAN lattice constants, Å": [2.998, 2.998, 2.998], "r²SCAN bulk modulus, GPa": 253, "supercell": "108 sites, at least 12.72 Å from their images", "formation energy, eV per atom": {"r²SCAN": -0.44, "PBEsol": -0.35, "RPBE": -0.36, "optB86b-vdW": -0.37}, "r²SCAN mean Bader charges, e": {"Os": -2.29, "Al": 2.29}, "r²SCAN chemical potentials, in eV from the pure elements'": {"Os-rich": {"Os": 0.0, "Al": -0.89}, "Al-rich": {"Os": -0.89, "Al": 0.0}}}, "values": {"migration barrier, eV": {"r²SCAN": 3.1, "PBEsol": 3.17, "RPBE": 2.92, "optB86b-vdW": 2.99}, "vacancy's formation energy, eV": {"against pure Os": {"r²SCAN": 1.46, "PBEsol": 1.39, "RPBE": 1.25, "optB86b-vdW": 1.36}, "Os-rich": {"r²SCAN": 1.46, "PBEsol": 1.39, "RPBE": 1.25, "optB86b-vdW": 1.36}, "Al-rich": {"r²SCAN": 0.57, "PBEsol": 0.69, "RPBE": 0.53, "optB86b-vdW": 0.63}}, "activation energy with equilibrium vacancies, eV": {"Os-rich": {"r²SCAN": 4.36, "PBEsol": 4.38, "RPBE": 3.98, "optB86b-vdW": 4.17}, "Al-rich": {"r²SCAN": 3.48, "PBEsol": 3.68, "RPBE": 3.26, "optB86b-vdW": 3.44}}, "binding energy of the lowest pair, eV": {"r²SCAN": 0.2, "PBEsol": 0.18, "RPBE": 0.19, "optB86b-vdW": 0.18}, "activation energy at a fixed concentration of vacancies, eV": {"r²SCAN": 2.9, "PBEsol": 2.99, "RPBE": 2.73, "optB86b-vdW": 2.81}, "r²SCAN binding energy of a pair 5.19 Å apart, partly with the quicker settings, eV": 0.06, "the path's highest hop that moves the guest": {"in which": "the guest moves 3.02 Å", "its top over the lowest pair, eV": {"r²SCAN": 2.69, "PBEsol": 2.76, "RPBE": 2.46, "optB86b-vdW": 2.57}}, "directions": "That barrier is for travel in all three dimensions.", "agreement": "r²SCAN, PBEsol, RPBE and optB86b-vdW put the migration barrier from 2.92 to 3.17 eV, a spread of 8% of r²SCAN's value."}, "rates": {"about": "Each is log₁₀ of a rate in s⁻¹, as ν exp(−E/kT) with that functional's energy. ν is 3 THz, the frequency in a sine-shaped well of the limiting hop's r²SCAN height, length and mass. That leaves out the entropy and the number of equivalent hops, which can add two or more decades, and an error of 0.1 eV is 0.75 decades at 400 °C.", "one pair's passages over the highest saddle": {"100 °C": {"r²SCAN": -29.3, "PBEsol": -30.3, "RPBE": -26.9, "optB86b-vdW": -27.9}, "400 °C": {"r²SCAN": -10.7, "PBEsol": -11.3, "RPBE": -9.4, "optB86b-vdW": -9.9}, "800 °C": {"r²SCAN": -2.1, "PBEsol": -2.4, "RPBE": -1.2, "optB86b-vdW": -1.6}}}, "the lowest form, in r²SCAN": {"form": "The guest is on a site of Os, 0.01 Å from its centre. Empty site: Os (3.0 Å from the guest).", "guest's nearest atoms' distances, Å": {"Al": [2.63, 2.63, 2.63, 2.63, 2.64, 2.64, 2.64, 2.64], "Os": [2.98, 2.98, 2.98, 2.98, 3.03]}, "guest's Bader charge, e": -2.21, "guest's Bader volume, Å³": 24.5, "guest's moment, μB": 0.0, "relaxation volume, Å³": -0.8, "atoms around the guest (x y z from it, Å)": "Al -1.52 1.53 -1.51; Al 1.53 -1.52 -1.51; Al -1.53 -1.52 -1.51; Al 1.53 1.53 -1.51; Al 1.51 -1.51 1.54; Al -1.51 -1.51 1.54; Al -1.51 1.51 1.54; Al 1.51 1.51 1.54; Os 2.98 0.00 0.03; Os 0.00 -2.98 0.03; Os -2.98 0.00 0.03; Os 0.00 2.98 0.03; Os 0.00 0.00 -3.03"}, "the highest saddle, in r²SCAN": {"on a hop in which": "an atom of Os moves 3.04 Å", "that atom's nearest atoms' distances, Å": {"Al": [2.4, 2.4, 2.41, 2.41]}, "guest's nearest atoms' distances, Å": {"Al": [2.61, 2.61, 2.62, 2.62, 2.65, 2.65, 2.65, 2.66], "Os": [2.92, 2.99, 3.0, 3.03, 3.03, 3.35]}, "guest's Bader charge, e": -2.1, "guest's Bader volume, Å³": 23.3, "guest's moment, μB": 0.0, "relaxation volume, Å³": 2.9, "atoms around the guest (x y z from it, Å)": "Al 1.54 1.50 -1.48; Al 1.54 -1.50 -1.48; Al 1.32 -1.70 1.49; Al 1.32 1.70 1.50; Al -1.54 -1.56 1.50; Al -1.54 1.56 1.50; Al -1.54 1.49 -1.56; Al -1.54 -1.49 -1.56; Os 0.01 0.00 2.92; Os 0.04 0.00 -2.99; Os -3.00 0.00 -0.01; Os -0.04 3.03 -0.08; Os -0.04 -3.03 -0.08; Os 3.02 0.00 1.45"}, "path": {"about": "Energies here are r²SCAN's with the quicker settings, over form A, which is the lowest with the final ones. These hops can be repeated without end, and each round advances the guest by 1.73 Å along [1 -1 1] on average.", "forms": {"A": {"energy, eV": 0.0, "form": "The guest is on a site of Os, 0.01 Å from its centre. Empty site: Os (3.0 Å from the guest)."}, "B": {"energy, eV": 0.2, "form": "The guest is on a site of Os, 0.0 Å from its centre. Empty site: Os (4.2 Å from the guest)."}}, "hops": [{"from": "A", "to": "B", "in which": "an atom of Os moves 3.04 Å", "top, eV": 3.18}, {"from": "B", "to": "A", "in which": "an atom of Os moves 3.04 Å", "top, eV": 3.18}, {"from": "A", "to": "A", "in which": "the guest moves 3.02 Å", "top, eV": 2.74}]}, "notes_on_the_results": {"doubts": ["A host atom's hop limits the path, and atoms can take wrong sites well under its top. Cycles with two host atoms on wrong sites weren't tried, so the barrier is an upper bound."]}, "run_times": ["r²SCAN relaxation of the perfect supercell, in our DFT code (108 atoms): 31 s on 16 vCPUs (AMD EPYC).", "r²SCAN single points at the full cutoff, on the fine mesh with a search for lower electronic states, and on the coarse mesh, in our DFT code, 6 runs (107 to 108 atoms): 37 to 58 s each on one H100.", "single points in PBEsol, RPBE, optB86b-vdW, in our DFT code, 4 runs (107 to 108 atoms): 16 to 23 s each on one H100.", "relaxations of a reference crystal or molecule in each functional, in our DFT code, 8 runs (1 to 2 atoms): 6 to 20 s each on 8 vCPUs (AMD EPYC).", "a search for forms and paths with the learned potential PET-MAD-S 1.6, which only proposes structures (107 atoms): 659 s on 8 vCPUs (AMD EPYC).", "a stretch of the search for the lowest path, which is many r²SCAN relaxations and elastic bands, in our DFT code (107 atoms): 38 s on one H100.", "a search for single sites' forms with the learned potential PET-MAD-S 1.6, which only proposes structures, 2 runs (107 to 108 atoms): 79 to 306 s each on 4 vCPUs (AMD EPYC, Intel Xeon).", "r²SCAN relaxations of one site, in our DFT code, 2 runs (107 to 108 atoms): 28 to 69 s each on 8 vCPUs (AMD EPYC, Intel Xeon 6975P-C)."]}